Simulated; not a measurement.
{"formula": "V6PtAl5", "space_group": "Immm", "property": "Bader charges", "method": {"name": "r²SCAN, with Bader's analysis of the density", "program": "our DFT code", "known_error": "In our tests on over 100 crystals, our DFT code's and VASP's mean charges of an element differed by 0.01 e in the median, and by about 0.3 e at most, in perchlorates, where our DFT code's match a calculation with all the electrons."}, "notes": ["Sites are numbered by element in the order of the structure's list, and are given only where an element's atoms differ by 0.05 e or more.", "A Bader charge is not an oxidation state: in a salt it's usually smaller, and in an alloy it also counts how the atoms share the space.", "Our own script averages the atoms' charges, and gives any maximum of the density on a bond between two like atoms of a non-metal or metalloid to those atoms.", "Electrons between the atoms, as in an electride, count as an atom's unless the density has a maximum there.", "The values leave out spin–orbit coupling.", "The remaining notes are on the crystal's structure and ground state.", "r²SCAN can give a metal moments that are too large, or that the real one lacks, and can choose the wrong order.", "r²SCAN's large moments on V made several metals' volumes over 5% too large in our tests."], "structure": {"cell": {"a": 3.986, "b": 8.19, "c": 10.658}, "sites": [["V", "4g", 0, 0.2696, 0], ["V", "8l", 0, 0.2399, 0.3307], ["Pt", "2b", 0, 0.5, 0.5], ["Al", "2c", 0.5, 0.5, 0], ["Al", "4i", 0, 0, 0.1473], ["Al", "4j", 0.5, 0, 0.3229]], "relaxed_in": "r²SCAN", "starting_structure": "a calculated one from the Alexandria database"}, "values": {"mean_charges_e": {"V": 0.37, "Pt": -3.0, "Al": 0.16}, "charges_of_unlike_sites_e": {"Al1": -0.28, "Al2": 0.76, "Al3": -0.22}, "mean_basin_volumes_Å3": {"V": 13.1, "Pt": 27.1, "Al": 13.6}}, "ground_state": {"method": "r²SCAN", "program": "our DFT code", "energy_above_hull_meV_per_atom": 21, "magnetic_order": "antiferromagnetic"}, "run_times": {"this_property": ["Our DFT code, r²SCAN single point with Bader charges (12 atoms, 540 k-points, spin-polarised): 57 s on 16 vCPUs (AMD EPYC)."]}}